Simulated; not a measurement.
{"fragment": "cyclo[CCHCHCHCHCH]", "formula": "C6H5", "face": "Pt(111)", "about": "Part of a network of reactions for the thermal atomic layer deposition of Pt on itself. The slab was cut from the crystal at rev-vdW-DF2's lattice (a = 3.954 Å), and is 6.8 Å thick, with its lowest 50% of atoms held. In rev-vdW-DF2's tests of this slab with Cl, CO and an adatom, a finer k-mesh than the energies' moved an energy of adsorption by up to 0.02 eV (1.5%), a wider cell (where the site was the same) by 0.03 eV (1.7%), and more held layers by 0.04 eV (2.7%), where the percentages are of those energies' mean size.", "method": "Plane-wave PAW DFT. rev-vdW-DF2 made the structures and vibrations, from starts that learned potentials proposed, and r²SCAN+rVV10, optB88-vdW and RPBE are single points on those structures. optB88-vdW is close kin to rev-vdW-DF2, so their agreement shows little, and RPBE has no dispersion, so it binds large fragments too weakly. A star marks what is adsorbed. Each fragment is alone in its cell on a clean face, where a film that grows is crowded and rough. Energies are electronic, with no zero-point energy unless they say so. The slab is Pt76, with its lowest 38 atoms held, in a cell of 1.29 nm² by 22.5 Å, with a dipole correction. Its k-mesh is 2×2 shifted for structures and 3×3 shifted for energies, which are extrapolated from a Gaussian smearing of 0.2 eV. Each energy had a search for lower electronic states. rev-vdW-DF2's also tested for a magnet, and the other methods have spin only where it found one. Free molecules and solids were relaxed in rev-vdW-DF2 too, in cells and meshes of their own, and each method has one cutoff for them and the slab. Atoms count as bonded within 1.22 times the sum of their covalent radii plus 0.1 Å, and hollows of different stacking aren't told apart. Wavenumbers are with the slab held still, so by the reduced mass the stretch of a bond to one of its atoms is too low, by up to about half where that atom is much the lighter.", "search": "The learned potential PET-MAD relaxed 112 starts, which were made by docking it at random sites. It then tried 96 changes to the lowest. Another learned potential relaxed 144 more starts. DFT relaxed 3 of the proposed structures.", "known_errors": ["Against 9 binding energies of H, O and small molecules on Ru, Rh and Ir, derived from measurements, the mean absolute error was 0.33 eV (29% of the mean size) in rev-vdW-DF2, 0.49 (43%) in r²SCAN+rVV10, 0.33 (29%) in optB88-vdW and 0.29 (25%) in RPBE. In rev-vdW-DF2, all of them were too strong. RPBE's error is mostly that of NH₃ and two alkanes, which it binds too weakly or not at all. In rev-vdW-DF2, 7 differences between them of over 0.2 eV (0.61 on average) were 25% off, and 100% had the right sign. So rev-vdW-DF2 missed our pass mark (0.2 eV and 25%, with differences under 50% off and 85% right in sign). Trends between faces are barely tested. No measured case had a halogen, a precursor or a large ligand, or was on Mo or a compound.", "A random 75 early fragments were searched again, about three times as hard and from another seed. In rev-vdW-DF2 that found a state over 0.1 eV lower (3% of a mean formation energy) in 6 of them, by at most 0.8 eV. The larger ones among them had had about 50 to 65 starts on PET-MAD, where later ones have 112."], "first_starts_that_became_something_else_on_PET-MAD": {"cyclo[CCCHCHCHCH]* + H*": 1, "cyclo[CCHCCHCHCH]* + H*": 1}, "formation_energy_eV": {"reaction": "6 CH4(g) → cyclo[CCHCHCHCHCH]* + 9.5 H2(g)", "rev-vdW-DF2": 5.66, "r²SCAN+rVV10": 6.07, "optB88-vdW": 5.84, "RPBE": 8.08, "range": "2.42 eV, 38% of their mean size (0.41 eV without RPBE)", "signs": "agree"}, "in_rev-vdW-DF2": {"bonded": "C to 1 Pt (×6)", "bonds_to_the_slab_Å": {"C1–Pt(s)": [1.97], "C2–Pt(s)": [2.14], "C4–Pt(s)": [2.25], "C6–Pt(s)": [2.16], "C8–Pt(s)": [2.25], "C10–Pt(s)": [2.14]}, "own_bonds_Å": {"C1–C2": 1.46, "C2–C4": 1.43, "C4–C6": 1.47, "C6–C8": 1.47, "C1–C10": 1.46, "C8–C10": 1.43}, "bader_charge_e": 0.07, "bader_charges_e": {"C1": -0.09, "C2": -0.06, "C4": -0.05, "C6": -0.03, "C8": -0.05, "C10": -0.06}, "work_function_eV": {"clean": 5.95, "with_it": 4.88}, "d_band_centre_of_the_bonded_atoms_when_clean_eV": -2.18, "largest_move_of_a_slab_atom_Å": 0.26, "wavenumbers_cm-1": "125 186 191 302 344 395 494 499 543 575 639 805 812 830 867 889 897 953 960 970 1095 1108 1188 1285 1332 1336 1350 1394 3015 3047 3048 3072 3075", "poses_and_their_eV_above_it_on_the_structures_mesh": [["C to 1 Pt (×6)", 0.0], ["C to 1 Pt (×3)", 0.19], ["C to 2 Pt; C to 1 Pt (×3)", 0.25]], "structure_Å": "C1 0.00 0.00 1.70; C2 -0.81 1.15 2.07; H3 -0.32 2.07 2.40; C4 -2.23 0.99 2.19; H5 -2.82 1.82 2.57; C6 -2.87 -0.33 2.12; H7 -3.78 -0.44 2.72; C8 -1.94 -1.48 2.19; H9 -2.33 -2.42 2.57; C10 -0.52 -1.31 2.07; H11 0.16 -2.09 2.41; Pt(s) 1.26 0.15 0.20; Pt(s) -1.55 1.41 0.08; Pt(s) -3.72 -0.43 0.13; Pt(s) -1.19 -1.72 0.09"}, "run_times": ["a search for a fragment's poses with the learned potential PET-MAD (87 atoms): 575 s on 16 vCPUs (Intel Xeon).", "relaxations with a learned potential, and not DFT (87 atoms): 18 s on one shared H100.", "rev-vdW-DF2 relaxation of a slab, 4 runs (76 to 87 atoms): 85 to 270 s each on 16 vCPUs (AMD EPYC, Intel Xeon).", "rev-vdW-DF2 single point on a slab, with a search for lower electronic states, 3 runs (76 to 87 atoms): 46 to 1,334 s each on 16 vCPUs (AMD EPYC, Intel Xeon).", "r²SCAN+rVV10 single point on a slab, with a search for lower electronic states, 2 runs (76 to 87 atoms): 208 to 212 s each on 16 vCPUs (AMD EPYC).", "optB88-vdW single point on a slab, with a search for lower electronic states, 2 runs (76 to 87 atoms): 71 to 90 s each on 16 vCPUs (AMD EPYC).", "RPBE single point on a slab, with a search for lower electronic states, 2 runs (76 to 87 atoms): 78 to 126 s each on 16 vCPUs (AMD EPYC, Intel Xeon).", "rev-vdW-DF2 force constants of an adsorbate by finite differences in the DFT code, 2 runs (87 atoms): 698 to 896 s each on 16 vCPUs (AMD EPYC)."]}